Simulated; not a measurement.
{"formula": "LaAuSn", "space_group": "F-43m", "property": "Mössbauer parameters", "of": {"nucleus": "197Au"}, "method": {"name": "r²SCAN", "program": "dft", "known_error": "In our tests on ten salts, and no alloy, its splittings missed the measured ones by 0.4 mm/s on average, and by as much where they were small."}, "notes": ["The parameters are for atoms at rest. They are calculated with harder PAW data than usual. Velocities are for the γ ray of 77.3 keV.", "The line was fitted to shifts from −1.47 to +2.45 mm/s, so one outside that range may be further off.", "The values leave out spin–orbit coupling.", "The remaining notes are on the crystal's structure and ground state.", "The ground state's two gaps alone don't show whether spin–orbit coupling has inverted the bands.", "In an intermetallic compound, boride, carbide or silicide of a transition metal, the gap in r²SCAN can be too wide as well as too narrow.", "With spin–orbit coupling a gap in r²SCAN is usually too narrow, unless the bands are inverted, so it needn't be nearer the real one than the gap without."], "structure": {"cell": {"a": 6.967}, "sites": [["La", "4a", 0, 0, 0], ["Au", "4c", 0.25, 0.25, 0.25], ["Sn", "4b", 0.5, 0.5, 0.5]], "relaxed_in": "r²SCAN", "starting_structure": "a calculated one from the Open Quantum Materials Database"}, "values": {"sites": {"Au": {"isomer_shift_mm_per_s": null, "quadrupole_splitting_mm_per_s": 0}}}, "ground_state": {"method": "r²SCAN", "program": "dft", "energy_above_hull_meV_per_atom": 0, "magnetic_order": "none"}, "notes_on_the_results": {"notes": ["At Au the isomer shift comes out as +4.73 mm/s.", "By Löwdin's projections, Au's d orbitals hold 9.53 electrons. These counts move charge from anions to cations, so they compare only between sites with like neighbours, and to about 0.03 electron.", "The isomer shift is against a source in Pt, from the density at the nucleus by a straight line that is fitted to the measured shifts of 12 sites. It misses those by nearly a fifth of their range, so the shift isn't given as a value."]}, "run_times": {"this_property": ["r²SCAN single point with electric field gradients (3 atoms, 432 k-points, 800 eV cutoff): 8 s on 4 vCPUs (AMD EPYC).", "r²SCAN single point (3 atoms, 432 k-points): 5 s on 4 vCPUs (AMD EPYC).", "Together these used 52 vCPU-seconds."]}}